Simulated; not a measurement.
{"formula": "Rh5Zn6Ga", "space_group": "Immm", "property": "orbital make-up of the electronic states", "method": {"name": "r²SCAN, with Löwdin's projections of the states", "program": "our DFT code", "known_error": "In our tests on 61 crystals, our DFT code and VASP agreed within 0.05 eV on a centre and 1 point on a share nine times in ten, but another choice of orbitals often changes a share by 10 to 60% of itself, and typically moves a centre by 0.1 eV, or by 0.3 for an early metal's d and 0.7 for a metal's p."}, "notes": ["Our DFT code projects the states on free atoms' orbitals, made orthogonal by Löwdin's method, and our own script averages over energy, so counts and shares are approximate.", "A shell's centre is the mean energy of the middle 80% of its filled states, over all its element's atoms, and its marks are the means around their 10% and 90% points. Its count includes its share of the bonds, so a formally empty shell has one too.", "In our tests against measurement (in arXiv:1505.05245 and arXiv:2007.11150), r²SCAN put the d states of Zn and Cd 1.6 to 3.2 eV too high.", "Energies are from the Fermi level, and states are counted down to −12 eV, or −17 for Zn 3d, Ga 4s and Ga 4p. A shell may have gaps between its marks, so its centre is a mean and needn't be a level. Weight in a distant band can pull a mark far out, and the centre too.", "Densities of states are of both spins, and are converged to about 5%, except beside narrow peaks and in dips. Those at the Fermi level are averaged over about 0.1 eV, so beside a steep edge they take in its tail.", "The rest of the states lies in shells that aren't named, such as most elements' outer s, or in no orbital, as between the atoms. Most metals' empty p shells aren't projected on, so their neighbours' counts and shares take in part of that weight."], "structure": {"cell": {"a": 4.151, "b": 6.3, "c": 12.401}, "sites": [["Rh", "2a", 0, 0, 0], ["Rh", "4i", 0, 0, 0.3534], ["Rh", "4j", 0.5, 0, 0.1717], ["Zn", "4h", 0, 0.2774, 0.5], ["Zn", "8l", 0, 0.2362, 0.1735], ["Ga", "2d", 0.5, 0, 0.5]], "relaxed_in": "r²SCAN", "starting_structure": "a calculated one from the Alexandria database"}, "values": {"filled_shells": {"Rh 4d": {"electrons_per_atom": 8.8, "centre_eV": -2.28, "lower_mark_eV": -5.0, "upper_mark_eV": -0.9}, "Zn 3d": {"electrons_per_atom": 10.0, "centre_eV": -7.16, "lower_mark_eV": -7.6, "upper_mark_eV": -6.3}, "Ga 4s": {"electrons_per_atom": 1.4, "centre_eV": -7.32, "lower_mark_eV": -9.7, "upper_mark_eV": -2.0}, "Ga 4p": {"electrons_per_atom": 2.8, "centre_eV": -4.27, "lower_mark_eV": -7.6, "upper_mark_eV": -1.0}}, "states_at_the_fermi_level_per_eV_per_atom": 0.23, "mean_states_per_eV_per_atom_in_ranges_from_the_fermi_level": {"−1.5 to 0 eV": 0.89, "−0.3 to 0 eV": 0.26, "0 to 0.3 eV": 0.24, "0 to 1.5 eV": 0.33}, "shares_at_the_fermi_level_percent": {"Rh 4d": 59, "Ga 4p": 9, "Ga 4s": 4, "Zn 3d": 2, "the rest": 26}, "states_at_the_fermi_level_per_eV_per_atom_of_its_element": {"Rh 4d": 0.32, "Zn 3d": 0.011, "Ga 4s": 0.096, "Ga 4p": 0.25}}, "ground_state": {"method": "r²SCAN", "program": "our DFT code", "energy_above_hull_meV_per_atom": 73, "magnetic_order": "none"}, "notes_on_the_results": {"notes": ["Within 1.5 eV of the Fermi level the density of states, per eV and atom and averaged over about 0.1 eV, is highest (1.60) at −1.00 eV. Within 1.5 eV of the Fermi level it is lowest (0.23) at −0.05 eV."]}, "run_times": {"this_property": ["Our DFT code, r²SCAN single point with density of states (12 atoms, 9×9×9 k-mesh, 17×17×17 k-mesh for the density of states): 58 s on 16 vCPUs (AMD EPYC)."]}}